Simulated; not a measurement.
{"formula": "Ba3AgZn", "space_group": "C2/m", "property": "Bader charges", "method": {"name": "r²SCAN, with Bader's analysis of the density", "program": "our DFT code", "known_error": "In our tests on over 100 crystals, our DFT code's and VASP's mean charges of an element differed by 0.01 e in the median, and by about 0.3 e at most, in perchlorates, where our DFT code's match a calculation with all the electrons."}, "notes": ["Sites are numbered by element in the order of the structure's list, and are given only where an element's atoms differ by 0.05 e or more.", "A range is over the atoms of one site, which the magnetic order or its distortion makes unlike.", "A Bader charge is not an oxidation state: in a salt it's usually smaller, and in an alloy it also counts how the atoms share the space.", "Our own script averages the atoms' charges, and gives any maximum of the density on a bond between two like atoms of a non-metal or metalloid to those atoms.", "Electrons between the atoms, as in an electride, count as an atom's unless the density has a maximum there.", "The remaining notes are on the crystal's structure and ground state.", "r²SCAN can give a metal moments that are too large, or that the real one lacks, and can choose the wrong order."], "caution": "The crystal's structure or ground state is in some doubt; see the notes after the results.", "values": {"mean_charges_e": {"Ba": 0.8, "Ag": -1.35, "Zn": -1.04}, "charges_of_unlike_sites_e": {"Ba1": 0.83, "Ba2": 0.93, "Ba3": {"from": 0.61, "to": 0.66}}, "mean_basin_volumes_Å3": {"Ba": 45.4, "Ag": 47.3, "Zn": 37.1}}, "structure": {"cell": {"a": 19.394, "b": 4.532, "c": 10.204, "beta": 100.42}, "sites": [["Ba", "4i", 0.0599, 0, 0.3413], ["Ba", "4i", 0.2182, 0, 0.6942], ["Ba", "4i", 0.3998, 0, 0.0468], ["Ag", "4i", 0.4317, 0, 0.4036], ["Zn", "4i", 0.2307, 0, 0.0393]], "relaxed_in": "r²SCAN", "starting_structure": "a calculated one from the Alexandria database"}, "ground_state": {"method": "r²SCAN", "program": "our DFT code", "energy_above_hull_meV_per_atom": 43, "magnetic_order": "ferrimagnetic", "kind_of_order_is_decided_in_this_method": false}, "notes_on_the_results": {"notes": ["The remaining notes are on the crystal's structure and ground state.", "The magnetic order is undecided, since a rougher run with opposed spins, which are slight within the atomic spheres, ended near or below parallel spins and wasn't followed up.", "In its magnetic order, a distortion shifts atoms by up to 0.01 Å, which is averaged out in the structure that is given."]}, "run_times": {"this_property": ["Our DFT code, r²SCAN single point with Bader charges (10 atoms, 240 k-points, spin-polarised): 14 min on 16 vCPUs (AMD EPYC)."]}}